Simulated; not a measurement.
{"formula": "SrTe", "space_group": "Fm-3m", "property": "band gap", "method": {"name": "HSE06, without phonons or spin–orbit coupling, but for the values that name the coupling", "program": "dft", "known_error": "In our tests on 150 semiconductors to which it gave 1 to 4 eV, HSE06 missed the measured gap by 0.3 eV on average, and was up to about 1 eV too narrow in ionic ones."}, "notes": ["The change that spin–orbit coupling makes to the gap is from HSE06 made self-consistent with it.", "In our tests on 16 gaps under 4 eV, HSE06 with the coupling was 0.2 eV narrower than measured on average, and it can be 1 eV narrower in an ionic crystal."], "values": {"band_gap_eV": 2.44, "gap_type": "indirect", "valence_top_at": "Γ", "conduction_bottom_at": "X", "least_direct_gap_eV": 3.26, "least_direct_gap_at": "X", "band_gap_with_spin_orbit_eV": 2.14, "least_direct_gap_with_spin_orbit_eV": 3.0}, "measured": ["Measured: smallest direct gap 3.6 eV (optical spectroscopy)."], "structure": {"cell": {"a": 6.666}, "sites": [["Sr", "4a", 0, 0, 0], ["Te", "4b", 0.5, 0.5, 0.5]], "relaxed_in": "r²SCAN+rVV10", "starting_structure": "a calculated one from the Materials Project"}, "ground_state": {"method": "r²SCAN+rVV10", "program": "dft", "energy_above_hull_meV_per_atom": 0, "band_gap_eV": 2.08, "band_gap_with_spin_orbit_eV": 1.81, "magnetic_order": "none"}, "run_times": {"this_property": ["HSE06 single point with band energies (2 atoms, 5×5×5 k-mesh, bands at 1 k-point): 7 s on 16 vCPUs (AMD EPYC).", "HSE06 single point (2 atoms, 4×4×4 k-mesh): 8 s on 16 vCPUs (Intel Xeon).", "HSE06+SOC single point (2 atoms, 4×4×4 k-mesh): 7 s on 16 vCPUs (AMD EPYC).", "Together these used 5.9 vCPU-minutes."]}}